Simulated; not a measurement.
{"formula": "Ba3Ca", "space_group": "Immm", "property": "relaxed structure and formation energy", "method": {"name": "r²SCAN", "program": "dft", "known_error": "On alloys and other crystals with few anions or none in our tests, it missed measured formation enthalpies by 0.05 eV per atom and volumes by 1.5% on average. Its competing phases and elements may have used any of our builds. Put on one zero, their energies agreed within 0.13 meV per atom in nine of ten, but about one magnetic run in fifty ended in another state."}, "notes": ["A learned potential took the relaxation's first steps, and DFT finished it. No distortion of lower symmetry was looked for, except any that an order of spins or orbitals brings, so the crystal may be unstable against one.", "The hull is built from a list of measured and predicted phases of these elements, in the same method. Most of those were relaxed by a learned potential and then loosely by DFT, which in a few left the potential's cell as it was.", "The states at the Fermi level are averaged over about 0.1 eV.", "A label such as Ba1 counts that element's sites, in the structure's order.", "The formation energy is relative to bcc Ba and fcc Ca."], "caution": "Some of these results are doubtful; see the notes after them.", "structure": {"cell": {"a": 4.91, "b": 6.953, "c": 14.089}, "sites": [["Ba", "2a", 0, 0, 0], ["Ba", "4j", 0.5, 0, 0.2638], ["Ca", "2c", 0.5, 0.5, 0]], "relaxed_in": "r²SCAN", "before_relaxation": {"source": "a calculated one from the Alexandria database", "space_group": "Immm", "cell": {"a": 4.857, "b": 6.891, "c": 13.695}, "sites": [["Ba", "2a", 0, 0, 0], ["Ba", "4j", 0.5, 0, 0.2574], ["Ca", "2c", 0.5, 0.5, 0]]}}, "values": {"formation_energy_eV_per_atom": 0.001, "energy_above_hull_meV_per_atom": 1, "cohesive_energy_eV_per_atom": 2.05, "band_gap_eV": 0.0, "states_at_fermi_level_per_eV_per_atom": 0.55, "unenhanced_sommerfeld_coefficient_mJ_per_K2_per_mol_of_atoms": 1.3, "density_g_per_cm3": 3.12, "volume_Å3_per_atom": 60.13, "magnetic_order": "antiferromagnetic", "kind_of_order_is_decided_in_this_method": false, "net_moment_μB_per_formula_unit": 0.0, "dimensions_of_bonding": 3, "is_polar": false, "nearest_neighbours_Å": {"Ba–Ca": 4.14}, "neighbours": {"Ba1": "4 Ca at 4.26 Å and 10 Ba (4 at 4.45, 4 at 4.81 and 2 at 4.91 Å)", "Ba2": "2 Ca at 4.14 Å and 10 Ba at 4.27 to 4.91 Å", "Ca": "8 Ba (4 at 4.14 and 4 at 4.26 Å) [cube]"}, "lowest_mixture_of_other_formulas": [{"formula": "Ba", "share_of_atoms": 0.75}, {"formula": "Ca", "share_of_atoms": 0.25}], "energy_above_that_mixture_meV_per_atom": 1}, "notes_on_the_results": {"notes": ["Another structure of this formula, one built by analogy with a form of Ba₃Sr, in space group Fm-3m, lies 28 meV per atom above the crystal.", "The magnetic order is undecided, since the lowest states are too close to rank with confidence. Only some starts reach its moments, and DFT often gives such a metal moments that the real one lacks, so this one's may not be real.", "In its magnetic order, a distortion strains the crystal by up to 0.8%, which is averaged out in the structure that is given."]}, "run_times": {"relaxation_and_ground_state": ["The learned potential PET-MAD, first guess at the structure, which DFT may not use (4 atoms): 12 s on 4 vCPUs (Intel Xeon).", "r²SCAN single point, 9 runs: from 4 s (4 atoms, 135 k-points, light settings) to 46 s (8 atoms, 72 k-points, spin-polarised, light settings) on 4 vCPUs, summing to 3.5 min.", "r²SCAN single point, 4 runs (8 atoms, spin-polarised): from 18 s (120 k-points, light settings) to 70 s (200 k-points) on 16 vCPUs (AMD EPYC), summing to 2.1 min.", "r²SCAN relaxation, 7 runs: from 30 s (8 atoms, 120 k-points, spin-polarised, 6 steps) to 60 s (4 atoms, 160 k-points, spin-polarised, 12 steps) on 16 vCPUs (AMD EPYC), summing to 5.5 min.", "r²SCAN relaxation (4 atoms, 160 k-points, 5 steps): 18 s on 4 vCPUs (Intel Xeon).", "r²SCAN single point with band energies (8 atoms, 200 k-points, bands at 178 k-points, spin-polarised): 60 s on 16 vCPUs (Intel Xeon).", "Together these used 2.6 vCPU-hours."]}}